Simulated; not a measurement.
{"series": "Ions by the loss of OMe from M(tBu)(OMe)3, in the gas", "what_changes": "the central atom, M", "about": "These values are gathered from the members' own records, and the series may have further members that aren't given here. A pair of members is compared in the methods that have both. The methods disagree on it if two put it in opposite orders, each by more than any stated margin, and it's otherwise too close to tell if one is within that margin. Signs are counted likewise. A percentage is null where the mean size is within the margin. Agreement between methods doesn't show that they're right.", "quantities": [{"quantity": "the threshold at 0 K of dissociative attachment, with the electron on what is lost, in eV", "methods_and_checks": ["A threshold is the least energy that an electron has to bring for the parts at rest, with no barrier or resonance calculated, and a negative one means that the step gives out energy. Single points in PySCF, in a triple-zeta basis with diffuse functions (quadruple zeta for CCSD(T)), on ωB97X-D3(BJ) structures, with a shared spin–orbit shift and, unless the value is vertical, zero-point energy. A member may never have been made. Each ion has the lowest form that any start reached. Other isomers weren't searched for, and may lie lower. Thresholds of attachment aren't checked against measurements."], "members": [{"member": "e⁻ + Ti(tBu)(OMe)3 → Ti(tBu)(OMe)2 + OCH3⁻", "note": "Ti(tBu)(OMe)2 has 1 further Ti–C contact at a bonding distance (2.47 Å) and 1 further Ti–H contact at a bonding distance (2.14 Å).", "ωB97M-V": 2.88, "PBE0-D3(BJ)": 2.91, "r²SCAN-D4": 3.09, "B2GP-PLYP-D3(BJ)": 3.19}, {"member": "e⁻ + Zr(tBu)(OMe)3 → Zr(tBu)(OMe)2 + OCH3⁻", "ωB97M-V": 3.58, "PBE0-D3(BJ)": 3.47, "r²SCAN-D4": 3.4, "B2GP-PLYP-D3(BJ)": 3.67}, {"member": "e⁻ + Hf(tBu)(OMe)3 → Hf(tBu)(OMe)2 + OCH3⁻", "ωB97M-V": 3.93, "PBE0-D3(BJ)": 3.76, "r²SCAN-D4": 3.72, "B2GP-PLYP-D3(BJ)": 3.97}], "agreement": {"margin": 0.05, "all methods": {"on_each_member's_sign": {"agree": 3, "disagree": 0}, "on_each_pair's_order": {"agree": 3, "disagree": 0}}, "PBE0-D3(BJ) against ωB97M-V": {"on_each_member's_sign": {"agree": 3, "disagree": 0}, "on_each_pair's_order": {"agree": 3, "disagree": 0}, "mean_difference": -0.0833, "mean_absolute_difference_as_percent_of_the_mean_size": 3.0, "mean_absolute_difference_in_changes_between_members_as_percent_of_their_mean_size": 19.0}, "r²SCAN-D4 against ωB97M-V": {"on_each_member's_sign": {"agree": 3, "disagree": 0}, "on_each_pair's_order": {"agree": 3, "disagree": 0}, "mean_difference": -0.06, "mean_absolute_difference_as_percent_of_the_mean_size": 5.8, "mean_absolute_difference_in_changes_between_members_as_percent_of_their_mean_size": 40.0}, "B2GP-PLYP-D3(BJ) against ωB97M-V": {"on_each_member's_sign": {"agree": 3, "disagree": 0}, "on_each_pair's_order": {"agree": 3, "disagree": 0}, "mean_difference": 0.147, "mean_absolute_difference_as_percent_of_the_mean_size": 4.2, "mean_absolute_difference_in_changes_between_members_as_percent_of_their_mean_size": 25.7}}}, {"quantity": "the threshold at 0 K of dissociative ionisation, in eV", "methods_and_checks": ["A threshold is the least energy that an electron has to bring for the parts at rest, with no barrier or resonance calculated, and a negative one means that the step gives out energy. Single points in PySCF, in a triple-zeta basis with diffuse functions (quadruple zeta for CCSD(T)), on ωB97X-D3(BJ) structures, with a shared spin–orbit shift and, unless the value is vertical, zero-point energy. A member may never have been made. Each ion has the lowest form that any start reached. Other isomers weren't searched for, and may lie lower. The check that follows covers only the members that are marked as within it. On 16 measured thresholds of dissociative ionisation (of halomethanes, three hydrides and three carbonyls), ωB97M-V is off by a mean of 0.25 eV (2.1%), which passes the limit of 3% that was set beforehand, as do its trends."], "members": [{"member": "e⁻ + Ti(tBu)(OMe)3 → Ti(tBu)(OMe)2⁺ + OCH3 + 2 e⁻", "ωB97M-V": 10.38, "PBE0-D3(BJ)": 10.22, "r²SCAN-D4": 10.24, "B2GP-PLYP-D3(BJ)": 10.42}, {"member": "e⁻ + Zr(tBu)(OMe)3 → Zr(tBu)(OMe)2⁺ + OCH3 + 2 e⁻", "ωB97M-V": 10.44, "PBE0-D3(BJ)": 10.25, "r²SCAN-D4": 10.2, "B2GP-PLYP-D3(BJ)": 10.5}, {"member": "e⁻ + Hf(tBu)(OMe)3 → Hf(tBu)(OMe)2⁺ + OCH3 + 2 e⁻", "ωB97M-V": 10.82, "PBE0-D3(BJ)": 10.6, "r²SCAN-D4": 10.58, "B2GP-PLYP-D3(BJ)": 10.86}], "agreement": {"margin": 0.05, "all methods": {"on_each_member's_sign": {"agree": 3, "disagree": 0}, "on_each_pair's_order": {"agree": 2, "disagree": 0, "too_close_to_tell": 1}}, "PBE0-D3(BJ) against ωB97M-V": {"on_each_member's_sign": {"agree": 3, "disagree": 0}, "on_each_pair's_order": {"agree": 2, "disagree": 0, "too_close_to_tell": 1}, "mean_difference": -0.19, "mean_absolute_difference_as_percent_of_the_mean_size": 1.8, "mean_absolute_difference_in_changes_between_members_as_percent_of_their_mean_size": 13.6}, "r²SCAN-D4 against ωB97M-V": {"on_each_member's_sign": {"agree": 3, "disagree": 0}, "on_each_pair's_order": {"agree": 2, "disagree": 0, "too_close_to_tell": 1}, "mean_difference": -0.207, "mean_absolute_difference_as_percent_of_the_mean_size": 2.0, "mean_absolute_difference_in_changes_between_members_as_percent_of_their_mean_size": 22.7}, "B2GP-PLYP-D3(BJ) against ωB97M-V": {"on_each_member's_sign": {"agree": 3, "disagree": 0}, "on_each_pair's_order": {"agree": 3, "disagree": 0}, "mean_difference": 0.0467, "mean_absolute_difference_as_percent_of_the_mean_size": 0.4, "mean_absolute_difference_in_changes_between_members_as_percent_of_their_mean_size": 4.5}}}, {"quantity": "the threshold at 0 K of dissociative attachment, with the electron on what remains, in eV", "methods_and_checks": ["A threshold is the least energy that an electron has to bring for the parts at rest, with no barrier or resonance calculated, and a negative one means that the step gives out energy. Single points in PySCF, in a triple-zeta basis with diffuse functions (quadruple zeta for CCSD(T)), on ωB97X-D3(BJ) structures, with a shared spin–orbit shift and, unless the value is vertical, zero-point energy. A member may never have been made. Each ion has the lowest form that any start reached. Other isomers weren't searched for, and may lie lower. Thresholds of attachment aren't checked against measurements."], "members": [{"member": "e⁻ + Ti(tBu)(OMe)3 → Ti(tBu)(OMe)2⁻ (rearranged) + OCH3", "note": "Ti(tBu)(OMe)2⁻ has 1 stretched or broken Ti–H bond (3.23 Å). So this value isn't comparable with an intact ion's. The singlet of Ti(tBu)(OMe)2⁻ lies too close to its triplet to be sure of its spin.", "ωB97M-V": 4.03, "PBE0-D3(BJ)": 3.99, "r²SCAN-D4": 4.27, "B2GP-PLYP-D3(BJ)": 4.47}, {"member": "e⁻ + Zr(tBu)(OMe)3 → Zr(tBu)(OMe)2⁻ + OCH3", "ωB97M-V": 4.8, "PBE0-D3(BJ)": 4.7, "r²SCAN-D4": 4.69, "B2GP-PLYP-D3(BJ)": 4.87}, {"member": "e⁻ + Hf(tBu)(OMe)3 → Hf(tBu)(OMe)2⁻ + OCH3", "ωB97M-V": 5.02, "PBE0-D3(BJ)": 4.89, "r²SCAN-D4": 4.93, "B2GP-PLYP-D3(BJ)": 5.08}], "agreement": {"margin": 0.05, "all methods": {"on_each_member's_sign": {"agree": 3, "disagree": 0}, "on_each_pair's_order": {"agree": 3, "disagree": 0}}, "PBE0-D3(BJ) against ωB97M-V": {"on_each_member's_sign": {"agree": 3, "disagree": 0}, "on_each_pair's_order": {"agree": 3, "disagree": 0}, "mean_difference": -0.09, "mean_absolute_difference_as_percent_of_the_mean_size": 1.9, "mean_absolute_difference_in_changes_between_members_as_percent_of_their_mean_size": 9.1}, "r²SCAN-D4 against ωB97M-V": {"on_each_member's_sign": {"agree": 3, "disagree": 0}, "on_each_pair's_order": {"agree": 3, "disagree": 0}, "mean_difference": 0.0133, "mean_absolute_difference_as_percent_of_the_mean_size": 3.2, "mean_absolute_difference_in_changes_between_members_as_percent_of_their_mean_size": 35.4}, "B2GP-PLYP-D3(BJ) against ωB97M-V": {"on_each_member's_sign": {"agree": 3, "disagree": 0}, "on_each_pair's_order": {"agree": 3, "disagree": 0}, "mean_difference": 0.19, "mean_absolute_difference_as_percent_of_the_mean_size": 4.1, "mean_absolute_difference_in_changes_between_members_as_percent_of_their_mean_size": 38.4}}}]}